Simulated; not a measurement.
{"material": "amorphous SiO₂/largely crystalline HfO₂ with an oxide layer of 75% Sr and 25% Pr", "family": "dipole layers between amorphous silica and largely crystalline hafnia", "design": {"dopant": "Sr", "codopant": "Pr", "share": 25}, "added_cations_1e14_per_cm2": {"Pr": 1.81, "Sr": 5.44}, "method": "Learned potentials made this structure. NEP89 quenched the two films, and PET-MAD relaxed them, and then, with every mass set to 25 u, melted the middle of the stack at 5000 K, held it at 3200 K for 4.5 ps, cooled it to 1400 K in 9 ps and then to 100 K, and relaxed it. r²SCAN in our DFT code at 500 eV (PAW, Γ point, dipole correction) then relaxed it for up to 12 steps, towards 0.12 eV/Å. Atoms tagged 0 stayed where the potentials put them, and those tagged 2 moved as one body. The undoped stacks' and crystalline oxides' values were calculated beforehand in our DFT code, with the same PAW files. A threshold shift is the vacuum step of a blank, which is the same stack with a layer of HfO₂, less this stack's. The learned potential is poor for open 4f shells, so it melted La in place of Pr, and only the DFT relaxation tells the two apart. There Pr is trivalent, with its 4f electrons held in the core, so their levels are left out of the gap.", "check_against_measurements": "This method missed its check: for six elements, differences between mean shifts were 0.32 V off, where 0.25 was allowed and predicting no change gives 0.44. That supports a large change's direction, and not its size. The other quantities are unchecked. No measured shift was compared for Pr. Measured with Sr alone, in other stacks: the most negative of five caps of unknown dose (Kirsch et al., Applied Physics Letters, 2008), whose shifts were 0.25 to 0.6 V in size (Sivasubramani et al., VLSI Symposium 2007).", "limits": "There is no silicon channel, gate metal or fixed charge, and the layer was put at the interface by hand. The potentials have no explicit long-range electrostatics. PET-MAD's energies favour large dipoles more than r²SCAN's do, so it probably exaggerates differences between layers. The slab's free faces can set its gap. The melt's height is fixed by an assumed volume for each oxide, which the added thickness mostly repeats.", "note": "This is one small glass. Its step scatters from glass to glass by 0.6 to 1.2 V, depending on the layer, so only the mean of many is a prediction. A state's shares are as our DFT code divides it among the atoms, and another division would give other shares.", "caution": "Some of these results are doubtful; see the notes after them.", "zero_of_the_shifts": "The blank only adds HfO₂ to HfO₂, which should shift nothing, yet its vacuum step lies 0.26 ± 0.05 V from that of the stack with no layer, for an unknown cause. So the zero of these shifts is unsure by about that much, and those from the blank were mostly more negative than the measured ones.", "threshold_shift_of_all_cells_V": {"mean": -0.888, "standard_error": 0.077, "cells": 127, "mean_from_the_stack_with_no_layer": -0.621}, "r2SCAN": {"vacuum_step_hafnia_less_silica_eV": 0.359, "slab_gap_eV": 3.642, "highest_filled_state_shares": {"O": 0.95, "Si": 0.0, "Hf": 0.05, "Sr": 0.0, "Pr": 0.0}, "lowest_empty_state_shares": {"O": 0.6, "Si": 0.35, "Hf": 0.0, "Sr": 0.03, "Pr": 0.01}, "threshold_shift_V": -1.625, "largest_force_left_eV_per_angstrom": 0.085, "dopants": {"Pr": {"effective_coordination_number": 5.74, "oxygen_bond_angstrom": 2.405, "share_of_its_oxygens_on_Si": 0.6, "share_of_its_oxygens_on_Hf": 0.4}, "Sr": {"effective_coordination_number": 5.02, "oxygen_bond_angstrom": 2.489, "share_of_its_oxygens_on_Si": 0.74, "share_of_its_oxygens_on_Hf": 0.35}}, "Si_O_Si_bridges": 41, "oxygens_on_one_Si": 14, "O_O_bonds": 0}, "structure_from_the_learned_potentials": {"cell_angstrom": [10.5, 10.5, 29.0], "elements": "O O Si O O O O O O Si Si O Si Si Si O O O Si O O O Si O O O Si Si O O Si O O O Si O Si O O Si O O O O O Si O Si O Si Si O O Si Si Si O O O O O Si O O O O Si Si O O O O Hf O O Hf Hf O O Hf O O O Hf O O O O O O O O O Hf O O O Hf Hf O O Hf O Hf O O Hf O Hf O Hf O O O Hf O Hf Hf O O O O O Hf Hf O Hf Hf Hf Hf O O O O O O Hf O O O O Hf O O O Sr Sr Pr O Sr Sr Sr O O Pr O O O O Sr O", "tags": "01111011100000101111101111100001011011100010001001100011011011101101010121122121111122211211222211222111122221212111122222112112111111221122222211111111111111111", "positions_angstrom": [[4.499, 5.243, 7.956], [1.974, 2.532, 9.698], [6.668, 5.545, 11.645], [8.184, 5.544, 11.048], [5.208, 8.44, 16.318], [5.368, 9.921, 7.786], [6.452, 4.665, 12.945], [6.4, 9.539, 10.798], [1.596, 6.731, 12.135], [0.792, 3.009, 8.607], [7.914, 2.068, 6.332], [8.447, 5.785, 8.466], [2.76, 0.124, 5.592], [0.438, 2.083, 5.822], [8.825, 6.435, 9.861], [2.792, 8.955, 5.179], [3.732, 9.488, 14.482], [10.382, 6.728, 10.151], [2.305, 2.918, 13.978], [8.113, 7.9, 9.829], [1.201, 8.963, 10.869], [0.823, 3.657, 5.437], [3.634, 8.513, 15.809], [5.941, 1.3, 9.766], [8.383, 0.896, 10.538], [8.936, 2.988, 12.079], [1.779, 1.835, 11.173], [3.788, 9.513, 7.98], [1.086, 4.467, 7.888], [6.609, 2.054, 5.327], [2.963, 7.455, 6.01], [2.957, 7.061, 15.513], [4.731, 3.863, 5.702], [3.387, 6.274, 10.207], [4.754, 5.958, 9.392], [4.02, 1.155, 5.174], [3.187, 6.755, 11.774], [9.805, 8.048, 12.439], [4.048, 5.89, 12.752], [8.201, 5.135, 7.009], [9.337, 1.757, 5.579], [6.716, 5.608, 6.44], [0.296, 1.267, 11.34], [8.079, 3.522, 7.037], [2.84, 0.066, 7.211], [6.01, 0.874, 8.202], [5.667, 4.993, 10.397], [5.057, 2.26, 5.86], [9.622, 5.495, 6.239], [9.441, 2.113, 10.895], [6.855, 0.616, 10.958], [3.342, 8.028, 7.487], [1.396, 0.926, 5.132], [5.08, 5.308, 6.427], [2.731, 9.499, 10.92], [9.187, 7.583, 13.931], [7.493, 1.018, 7.523], [2.752, 0.53, 11.512], [3.945, 2.875, 14.178], [1.676, 6.366, 6.026], [5.585, 7.37, 9.233], [6.597, 8.03, 10.32], [9.931, 2.933, 9.522], [4.261, 6.503, 5.629], [3.468, 9.621, 9.53], [1.866, 4.322, 14.667], [0.707, 5.04, 6.376], [0.448, 7.602, 11.392], [0.707, 1.94, 7.404], [3.563, 8.407, 11.812], [5.08, 1.998, 7.473], [6.312, 1.047, 12.382], [9.126, 4.746, 22.329], [5.64, 10.277, 20.203], [7.409, 10.323, 18.219], [3.874, 2.159, 23.435], [7.374, 2.16, 23.437], [0.451, 2.707, 18.191], [5.623, 6.108, 23.81], [1.953, 8.999, 18.532], [2.175, 10.277, 20.104], [0.258, 7.814, 18.085], [9.113, 2.273, 19.875], [9.099, 9.081, 18.636], [0.37, 8.882, 22.053], [9.127, 3.304, 23.859], [3.874, 8.881, 22.05], [5.826, 4.408, 16.3], [6.33, 7.171, 11.702], [3.878, 6.16, 21.851], [1.671, 1.613, 14.626], [9.213, 5.009, 20.074], [7.368, 8.88, 22.052], [9.118, 9.994, 22.336], [7.372, 6.162, 21.851], [9.119, 0.86, 23.809], [2.14, 5.013, 20.247], [0.348, 6.413, 19.729], [5.622, 9.998, 22.339], [7.378, 3.631, 22.043], [2.123, 3.301, 23.852], [0.367, 1.254, 19.711], [5.614, 2.36, 19.83], [5.657, 3.904, 18.317], [7.382, 2.657, 18.071], [0.374, 6.162, 21.85], [5.626, 4.748, 22.328], [5.623, 0.863, 23.816], [0.371, 7.405, 23.439], [3.769, 8.026, 18.395], [3.872, 7.406, 23.439], [2.422, 9.386, 16.551], [9.118, 8.55, 23.864], [7.37, 5.182, 18.286], [9.091, 3.797, 18.311], [9.126, 7.59, 20.035], [7.376, 6.474, 19.777], [0.372, 2.158, 23.433], [2.122, 6.106, 23.806], [3.876, 3.63, 22.041], [2.122, 0.859, 23.806], [0.37, 0.911, 21.85], [7.476, 7.837, 18.09], [7.351, 1.239, 19.674], [7.369, 7.405, 23.44], [0.72, 5.226, 18.116], [2.176, 3.786, 18.649], [2.122, 9.993, 22.334], [5.638, 9.032, 18.427], [3.857, 6.483, 19.738], [3.804, 2.663, 17.983], [9.247, 4.488, 16.418], [5.591, 5.053, 20.136], [5.667, 7.577, 19.896], [3.88, 0.911, 21.852], [2.122, 8.549, 23.862], [3.967, 1.196, 19.712], [2.187, 2.288, 20.01], [7.37, 0.911, 21.853], [0.374, 3.631, 22.039], [5.619, 8.552, 23.868], [2.126, 4.745, 22.328], [9.122, 6.108, 23.808], [5.625, 3.306, 23.854], [9.098, 10.276, 20.237], [7.358, 6.404, 16.174], [8.396, 3.719, 14.189], [4.212, 5.15, 14.97], [9.242, 5.979, 14.165], [4.872, 2.98, 11.906], [3.776, 1.133, 16.046], [5.797, 9.171, 13.357], [3.795, 5.179, 18.182], [2.213, 2.937, 12.287], [0.564, 6.008, 15.878], [2.01, 7.524, 20.005], [0.258, 10.346, 18.256], [7.706, 8.109, 14.198], [10.257, 8.142, 15.029], [1.263, 9.83, 14.276], [4.26, 0.054, 18.11]]}, "structure_after_r2SCAN": {"cell_angstrom": [10.5, 10.5, 29.0], "elements": "O O Si O O O O O O Si Si O Si Si Si O O O Si O O O Si O O O Si Si O O Si O O O Si O Si O O Si O O O O O Si O Si O Si Si O O Si Si Si O O O O O Si O O O O Si Si O O O O Hf O O Hf Hf O O Hf O O O Hf O O O O O O O O O Hf O O O Hf Hf O O Hf O Hf O O Hf O Hf O Hf O O O Hf O Hf Hf O O O O O Hf Hf O Hf Hf Hf Hf O O O O O O Hf O O O O Hf O O O Sr Sr Pr O Sr Sr Sr O O Pr O O O O Sr O", "tags": "01111011100000101111101111100001011011100010001001100011011011101101010121122121111122211211222211222111122221212111122222112112111111221122222211111111111111111", "positions_angstrom": [[4.499, 5.243, 7.956], [1.972, 2.54, 9.68], [6.702, 5.597, 11.627], [8.218, 5.624, 11.04], [5.197, 8.672, 16.041], [5.368, 9.921, 7.786], [6.497, 4.727, 12.926], [6.365, 9.578, 10.775], [1.586, 6.783, 12.076], [0.792, 3.009, 8.607], [7.914, 2.068, 6.332], [8.447, 5.785, 8.466], [2.76, 0.124, 5.592], [0.438, 2.083, 5.822], [8.822, 6.505, 9.831], [2.792, 8.955, 5.179], [3.594, 9.621, 14.251], [10.378, 6.831, 10.077], [2.246, 3.085, 13.94], [8.069, 7.946, 9.768], [1.235, 9.028, 10.797], [0.823, 3.657, 5.437], [3.595, 8.684, 15.61], [5.952, 1.332, 9.75], [8.382, 0.888, 10.549], [8.873, 3.02, 12.03], [1.776, 1.89, 11.177], [3.788, 9.513, 7.98], [1.086, 4.467, 7.888], [6.609, 2.054, 5.327], [2.963, 7.455, 6.01], [2.91, 7.22, 15.406], [4.731, 3.863, 5.702], [3.394, 6.24, 10.221], [4.76, 5.964, 9.398], [4.02, 1.155, 5.174], [3.19, 6.78, 11.774], [9.837, 8.191, 12.352], [4.038, 5.942, 12.792], [8.201, 5.135, 7.009], [9.337, 1.757, 5.579], [6.716, 5.608, 6.44], [0.294, 1.324, 11.372], [8.079, 3.522, 7.037], [2.84, 0.066, 7.211], [6.01, 0.874, 8.202], [5.71, 5.018, 10.378], [5.057, 2.26, 5.86], [9.622, 5.495, 6.239], [9.423, 2.124, 10.885], [6.842, 0.646, 10.956], [3.342, 8.028, 7.487], [1.396, 0.926, 5.132], [5.08, 5.308, 6.427], [2.761, 9.55, 10.913], [9.2, 7.712, 13.826], [7.493, 1.018, 7.523], [2.752, 0.585, 11.504], [3.879, 3.031, 14.178], [1.676, 6.366, 6.026], [5.547, 7.398, 9.218], [6.564, 8.07, 10.3], [9.925, 2.919, 9.5], [4.261, 6.503, 5.629], [3.497, 9.685, 9.523], [1.815, 4.485, 14.629], [0.707, 5.04, 6.376], [0.467, 7.682, 11.326], [0.707, 1.94, 7.404], [3.585, 8.42, 11.754], [5.08, 1.998, 7.473], [6.284, 1.086, 12.371], [9.25, 4.954, 22.156], [5.761, 10.467, 20.008], [7.517, 10.505, 18.025], [3.999, 2.368, 23.261], [7.499, 2.368, 23.263], [0.567, 2.866, 18.027], [5.748, 6.317, 23.636], [2.07, 9.18, 18.392], [2.288, 10.482, 19.941], [0.374, 7.98, 17.906], [9.232, 2.47, 19.724], [9.202, 9.266, 18.448], [0.495, 9.091, 21.88], [9.251, 3.512, 23.685], [3.998, 9.09, 21.876], [5.958, 4.544, 16.146], [6.321, 7.207, 11.674], [4.002, 6.368, 21.677], [1.579, 1.783, 14.553], [9.331, 5.217, 19.926], [7.493, 9.089, 21.878], [9.243, 10.203, 22.163], [7.496, 6.37, 21.677], [9.244, 1.068, 23.635], [2.281, 5.213, 20.059], [0.456, 6.614, 19.571], [5.746, 10.207, 22.166], [7.503, 3.84, 21.869], [2.248, 3.51, 23.679], [0.482, 1.434, 19.549], [5.731, 2.541, 19.654], [5.787, 4.062, 18.166], [7.514, 2.827, 17.912], [0.499, 6.371, 21.676], [5.751, 4.956, 22.154], [5.747, 1.072, 23.642], [0.495, 7.614, 23.266], [3.875, 8.17, 18.187], [3.997, 7.614, 23.266], [2.444, 9.58, 16.397], [9.242, 8.758, 23.69], [7.478, 5.35, 18.155], [9.215, 3.984, 18.194], [9.228, 7.794, 19.85], [7.476, 6.681, 19.611], [0.497, 2.367, 23.259], [2.246, 6.315, 23.632], [4.001, 3.839, 21.867], [2.247, 1.068, 23.632], [0.494, 1.12, 21.676], [7.556, 8.017, 17.902], [7.475, 1.411, 19.499], [7.493, 7.614, 23.267], [0.796, 5.381, 17.982], [2.278, 3.958, 18.487], [2.246, 10.202, 22.16], [5.725, 9.217, 18.26], [3.963, 6.65, 19.549], [3.904, 2.831, 17.813], [9.314, 4.689, 16.305], [5.675, 5.251, 19.948], [5.762, 7.776, 19.721], [4.004, 1.12, 21.678], [2.246, 8.757, 23.688], [4.071, 1.39, 19.555], [2.3, 2.493, 19.859], [7.494, 1.12, 21.679], [0.499, 3.84, 21.865], [5.744, 8.761, 23.694], [2.25, 4.954, 22.154], [9.247, 6.317, 23.634], [5.749, 3.514, 23.68], [9.202, 10.474, 20.046], [7.427, 6.528, 16.026], [8.468, 3.833, 14.166], [4.143, 5.267, 15.048], [9.307, 6.113, 14.036], [4.9, 3.072, 11.985], [3.729, 1.247, 15.93], [5.768, 9.247, 13.364], [3.894, 5.356, 17.94], [2.201, 3.041, 12.243], [0.583, 6.222, 15.788], [2.126, 7.721, 19.843], [0.373, 10.519, 18.098], [7.711, 8.204, 14.07], [10.213, 8.311, 14.955], [1.156, 10.017, 14.17], [4.302, 0.203, 17.966]]}, "notes_on_the_results": {"known_limit": "Where our DFT code holds a lanthanide's 4f shell in the core, it uses pslibrary's PAW files with an added f projector. That projector was set by agreement with VASP, so a repeat in VASP isn't wholly independent. "}, "run_times": ["melt and quench of 2 cells with the learned potential PET-MAD, 64 runs (161 atoms): 2,069 to 5,123 s each on 4 vCPUs (AMD EPYC, Intel Xeon).", "r²SCAN relaxation in our DFT code, 127 runs (161 atoms): 134 to 1,292 s each on 16 vCPUs (AMD EPYC, Intel Xeon).", "HSE06 single point in our DFT code, 4 runs (161 atoms): 418 to 782 s each on 16 vCPUs (AMD EPYC, Intel Xeon)."]}